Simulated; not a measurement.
{"formula": "Cs2LaPu3O12", "space_group": "C2/m", "property": "magnetic ground state among collinear orders", "method": {"name": "r²SCAN+U (U = 1 eV on Pu)", "program": "dft", "known_error": "Our tests don't give its error for the magnetic order of a compound of Np or Pu, and it can choose the wrong order, or give one to a crystal that really has none."}, "notes": ["The moments are spins alone, and a site's is that within a sphere whose radius is about 0.4 of its atom's shortest bond.", "A label such as Pu1 counts that element's sites, in the structure's order.", "The values with spin–orbit coupling rest on a further run, with no atom moved and the spins started along c. All the others leave it out. A small change in an actinide's spin doesn't show that the coupling matters little.", "The moments on plutonium are the spins alone, without the orbital moment, which opposes the spin and is usually as large or larger. The real moments on plutonium, and their order, may be quite different, or they may vanish.", "With spin–orbit coupling a gap in r²SCAN+U is usually too narrow, so it needn't be nearer the real one than the gap without.", "With a U, an order of the f orbitals can distort a crystal far more than it really does."], "caution": "Some of these results are doubtful; see the notes after them.", "values": {"magnetic_order": "antiferromagnetic", "kind_of_order_is_decided_in_this_method": true, "net_moment_μB_per_formula_unit": 0.0, "site_moments_μB": {"Pu1": [1.2, -1.2], "Pu2": [1.76, -1.76], "O4": [0.05, -0.05], "O2": [0.05, -0.05], "O3": [0.1, -0.1], "O1": [0.07, -0.07]}, "with_spin_orbit": {"sizes_of_spin_moments_μB": {"Pu": {"from": 1.1, "to": 1.61}}}, "without_it_on_the_same_k_points": {"sizes_of_spin_moments_μB": {"Pu": {"from": 1.2, "to": 1.76}}}, "list_of_orders": [{"order": "the ground state's order (spins opposed in none of the Pu2–Pu2 pairs at 3.94 Å, all of the Pu1–Pu2 pairs at 3.99 Å and all of the Pu2–Pu2 pairs at 6.24 Å)", "energy_meV_per_magnetic_atom": -2.4}, {"order": "spins opposed in none of the Pu2–Pu2 pairs at 3.94 Å, all of the Pu1–Pu2 pairs at 3.99 Å and none of the Pu2–Pu2 pairs at 6.24 Å", "energy_meV_per_magnetic_atom": -1.2}, {"order": "spins opposed in none of the Pu2–Pu2 pairs at 3.94 Å, none of the Pu1–Pu2 pairs at 3.99 Å and all of the Pu2–Pu2 pairs at 6.24 Å", "energy_meV_per_magnetic_atom": -1.1}, {"order": "parallel spins", "energy_meV_per_magnetic_atom": 0}, {"order": "spins opposed in all of the Pu2–Pu2 pairs at 3.94 Å, half of the Pu1–Pu2 pairs at 3.99 Å and all of the Pu2–Pu2 pairs at 6.24 Å", "energy_meV_per_magnetic_atom": 1.7}]}, "structure": {"cell": {"a": 12.48, "b": 7.875, "c": 8.006, "beta": 123.41}, "sites": [["Cs", "4i", 0.3741, 0, 0.6138], ["La", "2a", 0, 0, 0], ["Pu", "2c", 0, 0, 0.5], ["Pu", "4e", 0.25, 0.25, 0], ["O", "4i", 0.0758, 0, 0.3409], ["O", "4i", 0.2221, 0, 0.0863], ["O", "8j", 0.103, 0.2955, 0.9886], ["O", "8j", 0.127, 0.1816, 0.6766]], "relaxed_in": "r²SCAN+U (U = 1 eV on Pu)", "starting_structure": "a calculated one from the Alexandria database"}, "ground_state": {"method": "r²SCAN+U", "program": "dft", "energy_above_hull_meV_per_atom": 24}, "notes_on_the_results": {"notes": ["By their coarse meshes of k-points, the list's energies can be several meV off.", "The crystal's relaxation began in space group R-3m with 18 atoms in the primitive cell, and didn't keep that symmetry.", "Spins are parallel out to 3.94 Å, and opposed in all of the Pu1–Pu2 pairs at 3.99 Å.", "This is the lowest state found from 16 collinear starts. The list's distances and energies, per Pu, are from rougher runs with fewer k-points, on the structure relaxed from parallel spins. With the full k-points, and relaxed only where that promised a gain, this state lies 2.0 meV per Pu below parallel spins. Relaxing this order promised next to no gain, so its structure is the one to which the parallel start relaxed. The list leaves out further states, from −1.1 up.", "The electrons with a U may settle in several states, and this is the lowest that a search found in this cell. The orbitals with a U have less symmetry than the starting structure, and the atoms were free to follow.", "The ground state's band edges weren't searched for again with spin–orbit coupling, so its gap with that may be too wide."]}}